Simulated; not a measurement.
{"material": "amorphous SiO₂/largely crystalline HfO₂ with an oxide layer of 75% Ta and 25% V", "family": "dipole layers between amorphous silica and largely crystalline hafnia", "design": {"dopant": "Ta", "codopant": "V", "share": 25}, "added_cations_1e14_per_cm2": {"Ta": 5.44, "V": 1.81}, "method": "Learned potentials made this structure. NEP89 quenched the two films, and PET-MAD relaxed them, and then, with every mass set to 25 u, melted the middle of the stack at 5000 K, held it at 3200 K for 4.5 ps, cooled it to 1400 K in 9 ps and then to 100 K, and relaxed it. r²SCAN at 500 eV (PAW, Γ point, dipole correction) then relaxed it for up to 12 steps, towards 0.12 eV/Å. Atoms tagged 0 stayed where the potentials put them, and those tagged 2 moved as one body. The undoped stacks' and crystalline oxides' values were calculated beforehand in the DFT code, with the same PAW files. A threshold shift is the vacuum step of a blank, which is the same stack with a layer of HfO₂, less this stack's.", "check_against_measurements": "This method missed its check: for six elements, differences between mean shifts were 0.32 V off, where 0.25 was allowed and predicting no change gives 0.44. That supports a large change's direction, and not its size. The other quantities are unchecked. No measured shift was compared for V.", "limits": "There is no silicon channel, gate metal or fixed charge, and the layer was put at the interface by hand. The potentials have no explicit long-range electrostatics. PET-MAD's energies favour large dipoles more than r²SCAN's do, so it probably exaggerates differences between layers. The slab's free faces can set its gap. The melt's height is fixed by an assumed volume for each oxide, which the added thickness mostly repeats.", "note": "This is one small glass. Its step scatters from glass to glass by 0.6 to 1.2 V, depending on the layer, so only the mean of many is a prediction. A state's shares are as the DFT code divides it among the atoms, and another division would give other shares.", "zero_of_the_shifts": "The blank only adds HfO₂ to HfO₂, which should shift nothing, yet its vacuum step lies 0.26 ± 0.05 V from that of the stack with no layer, for an unknown cause. So the zero of these shifts is unsure by about that much, and those from the blank were mostly more negative than the measured ones. This layer's mean shift is negative from the blank and positive from the stack with no layer, so the calculation doesn't show which way it moves a threshold.", "threshold_shift_of_all_cells_V": {"mean": -0.199, "standard_error": 0.051, "cells": 126, "mean_from_the_stack_with_no_layer": 0.058}, "r2SCAN": {"vacuum_step_hafnia_less_silica_eV": -1.155, "slab_gap_eV": 2.095, "highest_filled_state_shares": {"Si": 0.0, "O": 0.97, "Hf": 0.03, "Ta": 0.01, "V": 0.0}, "lowest_empty_state_shares": {"Si": 0.0, "O": 0.22, "Hf": 0.04, "Ta": 0.01, "V": 0.73}, "threshold_shift_V": -0.928, "largest_force_left_eV_per_angstrom": 0.065, "dopants": {"Ta": {"effective_coordination_number": 5.37, "oxygen_bond_angstrom": 1.952, "share_of_its_oxygens_on_Si": 0.21, "share_of_its_oxygens_on_Hf": 0.64}, "V": {"effective_coordination_number": 3.98, "oxygen_bond_angstrom": 1.741, "share_of_its_oxygens_on_Si": 0.33, "share_of_its_oxygens_on_Hf": 0.44}}, "Si_O_Si_bridges": 43, "oxygens_on_one_Si": 10, "O_O_bonds": 0}, "structure_from_the_learned_potentials": {"cell_angstrom": [10.5, 10.5, 30.0], "elements": "Si Si Si O O Si O Si O O O O O Si O Si O Si O O O Si O O Si O O O O O Si Si Si O Si Si O Si O O O O Si O Si O O O O O Si Si O O O Si Si O O O Si O O Si O O O O O O O O Hf O O O Hf O O O O O O O O O O O Hf Hf O O O O Hf O Hf Hf Hf Hf Hf O O O O Hf O Hf O Hf Hf O O O O Hf O O Hf O Hf Hf Hf O O Hf Hf O Hf Hf O O O O Hf O O O O O O O O O O O Ta O V O O Ta Ta O Ta Ta Ta O O O O O O O O O V O O O O O", "tags": "1000001001111010101000100000111111001100000110100011111111101111011010001222122122122221111112211121212112121222112111222112211122122121112212211111111111111111111111111111", "positions_angstrom": [[2.121, 6.417, 13.485], [4.351, 6.326, 8.99], [2.448, 8.462, 8.142], [2.838, 4.144, 6.301], [7.627, 9.33, 5.444], [5.653, 1.527, 7.891], [5.123, 0.81, 9.202], [7.677, 0.293, 6.138], [6.146, 0.677, 6.572], [4.093, 6.3, 10.586], [6.23, 10.183, 13.167], [3.352, 7.266, 12.862], [8.004, 9.292, 16.215], [7.079, 5.138, 6.244], [4.344, 2.864, 11.559], [1.261, 4.443, 6.551], [1.378, 3.992, 10.788], [0.442, 7.311, 6.492], [4.737, 9.436, 10.912], [1.574, 8.473, 6.758], [0.241, 3.421, 5.75], [9.214, 2.897, 6.066], [1.402, 5.996, 17.993], [8.537, 1.519, 5.407], [8.112, 7.9, 6.074], [5.745, 7.101, 8.832], [7.882, 7.853, 7.695], [10.353, 6.924, 7.943], [2.474, 4.863, 13.092], [7.359, 9.583, 10.923], [0.085, 7.619, 9.432], [8.911, 10.031, 10.754], [4.634, 6.671, 12.078], [0.361, 6.242, 10.225], [7.291, 6.694, 8.684], [4.309, 4.074, 6.98], [3.989, 1.029, 13.382], [6.076, 9.25, 11.833], [3.362, 9.729, 8.489], [4.557, 2.524, 7.292], [8.149, 4.062, 5.682], [8.451, 0.153, 7.556], [8.473, 1.536, 8.424], [9.571, 8.718, 10.031], [3.993, 10.392, 9.846], [7.405, 5.312, 7.836], [1.47, 8.439, 9.414], [3.285, 7.091, 8.056], [7.002, 2.208, 8.494], [9.685, 7.836, 5.639], [3.282, 1.673, 12.09], [8.302, 5.053, 10.919], [7.952, 6.419, 10.102], [0.613, 6.655, 12.938], [9.39, 4.203, 10.054], [9.978, 9.896, 13.748], [1.41, 3.83, 12.416], [8.991, 0.921, 9.873], [9.575, 10.31, 12.22], [4.376, 4.826, 8.414], [9.909, 5.638, 13.416], [5.902, 7.671, 12.202], [2.989, 0.766, 10.774], [0.422, 4.694, 9.696], [0.984, 4.418, 8.171], [1.9, 2.311, 12.586], [7.031, 1.322, 15.82], [9.368, 2.627, 7.664], [2.771, 8.365, 17.322], [7.318, 6.586, 5.509], [1.026, 5.926, 5.914], [5.529, 4.662, 6.054], [2.542, 9.782, 20.726], [3.78, 6.366, 22.77], [6.267, 1.12, 24.529], [3.78, 9.866, 22.772], [8.071, 2.638, 20.224], [6.309, 6.367, 22.572], [1.062, 6.362, 22.594], [1.572, 4.73, 20.323], [6.266, 4.618, 24.527], [3.468, 1.112, 24.59], [9.897, 1.21, 20.833], [8.707, 8.114, 24.593], [1.022, 4.613, 24.55], [6.267, 8.123, 24.522], [9.036, 2.859, 22.778], [5.692, 0.426, 18.15], [9.013, 9.847, 20.403], [5.905, 9.857, 20.017], [9.913, 8.009, 20.867], [3.089, 4.602, 16.257], [4.659, 2.229, 15.825], [6.309, 9.873, 22.568], [2.319, 6.364, 24.173], [6.312, 6.232, 19.666], [0.634, 7.683, 19.055], [0.673, 1.553, 19.19], [10.154, 1.111, 23.073], [6.026, 6.271, 17.602], [7.56, 9.864, 24.157], [7.434, 0.669, 20.542], [1.063, 9.864, 22.592], [2.056, 6.754, 15.054], [4.752, 8.318, 20.994], [2.318, 2.862, 24.173], [8.204, 4.529, 20.984], [10.151, 4.611, 23.075], [4.741, 6.84, 16.096], [7.56, 6.364, 24.16], [2.318, 9.864, 24.174], [9.036, 9.862, 22.776], [2.332, 7.728, 20.206], [0.81, 9.835, 19.584], [6.311, 2.862, 22.57], [4.196, 2.69, 20.268], [6.169, 2.909, 19.624], [7.836, 6.771, 16.991], [7.559, 2.861, 24.159], [3.467, 8.114, 24.589], [4.898, 4.616, 23.054], [6.102, 2.48, 17.526], [8.122, 6.447, 20.603], [1.064, 2.858, 22.591], [3.782, 2.865, 22.774], [4.212, 6.483, 20.277], [1.207, 0.542, 15.674], [10.424, 8.095, 17.131], [4.897, 8.117, 23.051], [4.899, 1.116, 23.053], [7.445, 8.517, 20.436], [1.023, 8.115, 24.55], [8.706, 4.611, 24.591], [3.74, 9.96, 19.263], [10.152, 8.114, 23.075], [9.968, 3.286, 19.416], [2.33, 1.453, 20.306], [5.194, 5.274, 12.772], [1.023, 1.115, 24.55], [8.709, 1.11, 24.592], [4.824, 0.941, 21.006], [9.037, 6.363, 22.781], [3.466, 4.615, 24.588], [10.499, 0.945, 17.286], [1.531, 3.193, 18.094], [5.496, 8.41, 18.218], [2.98, 2.826, 16.643], [9.816, 6.036, 19.363], [0.662, 4.636, 19.02], [4.386, 4.598, 20.968], [9.305, 8.498, 14.161], [3.014, 6.532, 16.678], [9.074, 7.659, 15.939], [9.466, 6.006, 14.915], [4.291, 9.643, 17.421], [8.575, 0.468, 16.838], [5.553, 0.866, 14.542], [6.244, 4.386, 17.148], [1.089, 9.92, 14.018], [4.078, 2.731, 18.296], [9.608, 0.492, 14.996], [2.768, 0.61, 16.97], [6.993, 4.074, 11.092], [6.186, 2.708, 13.447], [4.889, 9.983, 15.597], [8.67, 5.638, 12.373], [5.703, 3.705, 12.232], [1.695, 2.364, 15.316], [0.015, 4.118, 13.192], [3.993, 6.014, 18.414], [8.051, 2.01, 18.09], [8.794, 10.012, 18.492]]}, "structure_after_r2SCAN": {"cell_angstrom": [10.5, 10.5, 30.0], "elements": "Si Si Si O O Si O Si O O O O O Si O Si O Si O O O Si O O Si O O O O O Si Si Si O Si Si O Si O O O O Si O Si O O O O O Si Si O O O Si Si O O O Si O O Si O O O O O O O O Hf O O O Hf O O O O O O O O O O O Hf Hf O O O O Hf O Hf Hf Hf Hf Hf O O O O Hf O Hf O Hf Hf O O O O Hf O O Hf O Hf Hf Hf O O Hf Hf O Hf Hf O O O O Hf O O O O O O O O O O O Ta O V O O Ta Ta O Ta Ta Ta O O O O O O O O O V O O O O O", "tags": "1000001001111010101000100000111111001100000110100011111111101111011010001222122122122221111112211121212112121222112111222112211122122121112212211111111111111111111111111111", "positions_angstrom": [[2.021, 6.283, 13.363], [4.351, 6.326, 8.99], [2.448, 8.462, 8.142], [2.838, 4.144, 6.301], [7.627, 9.33, 5.444], [5.653, 1.527, 7.891], [5.142, 0.795, 9.203], [7.677, 0.293, 6.138], [6.146, 0.677, 6.572], [4.064, 6.251, 10.571], [6.278, 10.091, 13.03], [3.263, 7.172, 12.816], [7.84, 9.028, 16.04], [7.079, 5.138, 6.244], [4.257, 2.83, 11.499], [1.261, 4.443, 6.551], [1.301, 3.858, 10.713], [0.442, 7.311, 6.492], [4.699, 9.38, 10.867], [1.574, 8.473, 6.758], [0.241, 3.421, 5.75], [9.214, 2.897, 6.066], [1.274, 5.646, 17.788], [8.537, 1.519, 5.407], [8.112, 7.9, 6.074], [5.745, 7.101, 8.832], [7.882, 7.853, 7.695], [10.353, 6.924, 7.943], [2.41, 4.746, 12.957], [7.302, 9.452, 10.746], [0.104, 7.574, 9.433], [8.846, 9.955, 10.666], [4.579, 6.595, 12.072], [0.343, 6.184, 10.209], [7.291, 6.694, 8.684], [4.309, 4.074, 6.98], [3.965, 0.866, 13.224], [6.062, 9.147, 11.726], [3.362, 9.729, 8.489], [4.557, 2.524, 7.292], [8.149, 4.062, 5.682], [8.451, 0.153, 7.556], [8.473, 1.536, 8.424], [9.568, 8.677, 9.962], [3.999, 10.376, 9.819], [7.405, 5.312, 7.836], [1.492, 8.388, 9.428], [3.285, 7.091, 8.056], [7.002, 2.208, 8.494], [9.685, 7.836, 5.639], [3.237, 1.6, 12.006], [8.213, 4.967, 10.852], [7.931, 6.388, 10.105], [0.506, 6.49, 12.824], [9.327, 4.16, 9.982], [9.846, 9.614, 13.624], [1.343, 3.691, 12.332], [8.958, 0.89, 9.866], [9.444, 10.172, 12.156], [4.376, 4.826, 8.414], [9.831, 5.456, 13.332], [5.849, 7.594, 12.165], [2.937, 0.726, 10.681], [0.37, 4.644, 9.668], [0.984, 4.418, 8.171], [1.847, 2.186, 12.528], [6.957, 1.09, 15.678], [9.368, 2.627, 7.664], [2.679, 8.025, 17.135], [7.318, 6.586, 5.509], [1.026, 5.926, 5.914], [5.529, 4.662, 6.054], [2.474, 9.399, 20.517], [3.628, 5.954, 22.556], [6.115, 0.707, 24.315], [3.628, 9.453, 22.557], [7.963, 2.238, 20.073], [6.158, 5.954, 22.358], [0.91, 5.95, 22.379], [1.516, 4.378, 20.104], [6.114, 4.205, 24.312], [3.316, 0.7, 24.376], [9.767, 0.816, 20.648], [8.555, 7.702, 24.378], [0.87, 4.2, 24.335], [6.115, 7.71, 24.308], [8.885, 2.447, 22.564], [5.572, 0.087, 17.948], [8.897, 9.45, 20.216], [5.795, 9.465, 19.808], [9.79, 7.604, 20.66], [2.929, 4.26, 16.034], [4.562, 1.958, 15.676], [6.157, 9.461, 22.354], [2.167, 5.951, 23.958], [6.184, 5.851, 19.468], [0.531, 7.31, 18.872], [0.561, 1.183, 19.035], [10.002, 0.698, 22.858], [5.917, 5.932, 17.406], [7.408, 9.452, 23.943], [7.308, 0.275, 20.372], [0.912, 9.452, 22.378], [1.901, 6.533, 14.938], [4.612, 7.936, 20.777], [2.167, 2.449, 23.958], [8.074, 4.145, 20.793], [10.0, 4.198, 22.861], [4.621, 6.472, 15.892], [7.408, 5.951, 23.945], [2.167, 9.451, 23.959], [8.884, 9.45, 22.562], [2.216, 7.343, 20.004], [0.699, 9.454, 19.416], [6.16, 2.45, 22.356], [4.087, 2.295, 20.085], [6.048, 2.514, 19.471], [7.736, 6.498, 16.881], [7.408, 2.448, 23.944], [3.315, 7.701, 24.375], [4.746, 4.203, 22.839], [5.991, 2.167, 17.388], [8.001, 6.055, 20.399], [0.912, 2.445, 22.376], [3.63, 2.452, 22.56], [4.1, 6.083, 20.085], [1.113, 0.136, 15.567], [10.309, 7.836, 16.959], [4.745, 7.705, 22.837], [4.747, 0.703, 22.838], [7.328, 8.121, 20.238], [0.871, 7.702, 24.336], [8.554, 4.198, 24.376], [3.631, 9.563, 19.031], [10.001, 7.701, 22.86], [9.892, 2.928, 19.311], [2.226, 1.073, 20.095], [5.138, 5.196, 12.761], [0.871, 0.703, 24.335], [8.557, 0.698, 24.377], [4.664, 0.504, 20.796], [8.885, 5.95, 22.566], [3.314, 4.202, 24.373], [10.402, 0.58, 17.152], [1.392, 2.825, 17.897], [5.416, 8.064, 18.005], [2.842, 2.495, 16.48], [9.709, 5.637, 19.168], [0.55, 4.27, 18.839], [4.268, 4.199, 20.764], [9.137, 8.221, 13.989], [2.894, 6.183, 16.509], [8.935, 7.407, 15.803], [9.397, 5.755, 14.845], [4.206, 9.287, 17.198], [8.468, 0.171, 16.686], [5.484, 0.66, 14.422], [6.165, 4.057, 16.963], [0.957, 9.579, 13.877], [3.952, 2.427, 18.125], [9.507, 0.187, 14.883], [2.71, 0.269, 16.795], [6.882, 4.011, 10.974], [6.122, 2.624, 13.357], [4.811, 9.714, 15.375], [8.561, 5.458, 12.338], [5.635, 3.637, 12.17], [1.56, 1.96, 15.179], [-0.051, 3.95, 13.104], [3.884, 5.666, 18.221], [7.958, 1.694, 17.96], [8.653, 9.684, 18.323]]}, "run_times": ["melt and quench of 2 cells with the learned potential PET-MAD, 64 runs (172 atoms): 2,149 to 5,078 s each on 4 vCPUs (AMD EPYC, Intel Xeon).", "r²SCAN relaxation, 128 runs (172 atoms): 144 to 738 s each on 16 vCPUs (AMD EPYC, Intel Xeon).", "HSE06 single point, 4 runs (172 atoms): 580 to 1,245 s each on 16 vCPUs (AMD EPYC, Intel Xeon)."]}